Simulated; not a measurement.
{"formula": "Li2WO3(TeO3)", "space_group": "P2_1/c", "property": "dielectric response", "method": {"name": "r²SCAN perturbation theory, at 0 K", "program": "dft", "known_error": "In our tests against measurements, in r²SCAN, electronic permittivities under 5, in transition metals' compounds, were typically 10% off (4 crystals), and static ones under 20 were 4% off (85, mostly measured at room temperature)."}, "notes": ["The indices and the reflectance, at normal incidence, hold well below the gap and above the vibrations, and the polarisability is by Clausius and Mossotti's relation. A single permittivity is a mean over directions, and the single index and the reflectance follow from the mean electronic permittivity. The principal indices are listed lowest first, and the birefringence is their spread.", "Tensors have x along a and y in the plane of a and b, and a Born tensor is that of the atom at its site's listed position, with a row for each direction of the field. An element's sites are numbered in the structure's order.", "The listed frequencies are harmonic, at Γ and transverse, with each degenerate set given once. Stability away from Γ wasn't calculated.", "The values leave out spin–orbit coupling.", "The remaining notes are on the crystal's structure and ground state.", "In a wide-gap oxide of Ti, V, Nb, Ta, Mo or W, the gap in r²SCAN is typically 0 to 15% below the measured edge of absorption, by our tests.", "With spin–orbit coupling a gap in r²SCAN is usually too narrow, so it needn't be nearer the real one than the gap without."], "caution": "The crystal's structure or ground state is in some doubt; see the notes after the results.", "values": {"static_permittivity": 14.3, "electronic_permittivity": 3.82, "ionic_permittivity": 10.4, "refractive_index": 1.96, "principal_refractive_indices": [1.867, 1.931, 2.062], "birefringence": 0.195, "reflectance_below_the_gap": 0.104, "electronic_polarisability_Å3_per_formula_unit": 14.1, "static_permittivity_tensor": [[19.5, 0, 1.2], [0, 9.59, 0], [1.2, 0, 13.7]], "electronic_permittivity_tensor": [[4.25, 0, -0.01], [0, 3.49, 0], [-0.01, 0, 3.73]], "born_charges_e": [{"site": "Li1", "mean": 1.3, "tensor": [[1.2, 0.19, -0.08], [-0.14, 1.34, -0.02], [0.12, -0.02, 1.34]]}, {"site": "Li2", "mean": 1.2, "tensor": [[1.2, -0.29, -0.12], [0.07, 1.19, -0.16], [-0.05, -0.02, 1.21]]}, {"site": "W", "mean": 5.16, "tensor": [[6.31, 0.06, 0.16], [-0.38, 4.26, 0.17], [-0.16, -0.41, 4.93]]}, {"site": "Te", "mean": 3.98, "tensor": [[4.78, 0.19, -0.09], [0.14, 3.48, 1.16], [0.11, 1.87, 3.68]]}, {"site": "O1", "mean": -2.06, "tensor": [[-3.56, -0.05, -0.15], [-0.04, -1.41, 0.42], [-0.28, 0.07, -1.2]]}, {"site": "O2", "mean": -2.24, "tensor": [[-3.18, 0.63, 1.02], [0.66, -1.37, -0.06], [0.85, 0.19, -2.15]]}, {"site": "O3", "mean": -1.86, "tensor": [[-2.45, 0.04, -0.95], [0.18, -1.65, 0.16], [-0.65, 0.14, -1.49]]}, {"site": "O4", "mean": -1.82, "tensor": [[-1.54, 0.82, -0.37], [0.96, -2.68, 0.77], [-0.35, 0.65, -1.24]]}, {"site": "O5", "mean": -1.62, "tensor": [[-1.36, -0.22, 0.5], [-0.15, -0.89, -0.2], [0.39, 0.12, -2.61]]}, {"site": "O6", "mean": -2.04, "tensor": [[-1.39, 0.5, 0.09], [0.31, -2.27, 0.6], [0.02, 1.33, -2.47]]}], "infrared_active_frequencies_cm-1": [60, 74, 81, 104, 120, 139, 147, 149, 161, 165, 178, 196, 198, 202, 210, 232, 253, 255, 267, 282, 295, 298, 301, 307, 320, 329, 332, 338, 345, 346, 349, 375, 389, 390, 392, 413, 418, 431, 433, 436, 459, 478, 485, 506, 512, 603, 613, 643, 656, 696, 724, 805, 806, 870, 889, 938, 957], "permittivity_that_each_adds": [0.0, 0.01, 1.0, 0.28, 0.33, 0.13, 0.68, 0.0, 0.03, 0.23, 1.52, 1.65, 0.1, 0.03, 0.1, 0.32, 0.08, 0.06, 0.04, 0.05, 0.37, 0.0, 0.0, 0.16, 0.39, 0.05, 0.04, 0.38, 0.17, 0.1, 0.03, 0.01, 0.4, 0.0, 0.25, 0.06, 0.01, 0.11, 0.02, 0.05, 0.0, 0.02, 0.03, 0.12, 0.07, 0.21, 0.09, 0.26, 0.06, 0.01, 0.02, 0.0, 0.12, 0.05, 0.08, 0.03, 0.0], "other_optical_frequencies_cm-1": [52, 57, 70, 80, 87, 89, 103, 115, 125, 134, 152, 155, 161, 167, 176, 184, 204, 213, 242, 246, 260, 265, 278, 279, 283, 304, 308, 318, 329, 348, 351, 370, 371, 376, 377, 381, 389, 412, 412, 422, 428, 438, 444, 455, 469, 477, 506, 531, 600, 628, 648, 685, 695, 735, 786, 789, 868, 872, 940, 944], "highest_polar_longitudinal_frequency_cm-1": 961}, "structure": {"cell": {"a": 5.39, "b": 12.977, "c": 8.507, "beta": 124.83}, "sites": [["Li", "4e", 0.0423, 0.0674, 0.2391], ["Li", "4e", 0.262, 0.1449, 0.0192], ["W", "4e", 0.4756, 0.0926, 0.7567], ["Te", "4e", 0.1805, 0.7041, 0.932], ["O", "4e", 0.1582, 0.0564, 0.7629], ["O", "4e", 0.1928, 0.6924, 0.7092], ["O", "4e", 0.2214, 0.2486, 0.6917], ["O", "4e", 0.3058, 0.0211, 0.1622], ["O", "4e", 0.314, 0.0928, 0.5087], ["O", "4e", 0.3299, 0.6569, 0.4678]], "relaxed_in": "r²SCAN", "starting_structure": "a measured one from the Crystallography Open Database"}, "ground_state": {"method": "r²SCAN", "program": "dft", "energy_above_hull_meV_per_atom": 0, "magnetic_order": "none"}, "notes_on_the_results": {"notes": ["Of the 10.4 that the ions add to the mean permittivity, 1.65 comes from the vibration at 196 cm⁻¹ (kinetic energy 64% O, 15% W and 12% Li), 1.52 from that at 178 cm⁻¹ (68% O and 25% W) and 1.00 from that at 81 cm⁻¹ (54% W, 23% O and 18% Te). The polar vibrations' mean frequency, weighted by what each adds and taken over inverse squares, is 165 cm⁻¹.", "The lowest optical vibration's kinetic energy is 41% W, 37% Te and 22% O, and the highest one's 94% O.", "The structure's symmetry forbids piezoelectricity.", "The remaining notes are on the crystal's structure and ground state.", "The ground state's band edges weren't searched for again with spin–orbit coupling, so its gap with that may be too wide."]}, "run_times": {"this_property": ["r²SCAN DFPT Γ-point phonons, permittivity and Born charges with their ground state (40 atoms, 20 k-points, further k-points of its own for the field's response): 1.8 min on 16 vCPUs (AMD EPYC)."]}}